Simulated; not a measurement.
{"formula": "Zr(AsO4)F", "space_group": "C2/m", "property": "electric field gradients and quadrupole couplings", "method": {"name": "r²SCAN", "program": "dft", "known_error": "In our tests on 74 crystals, 83 quadrupole couplings of various elements lay typically 10% from the measured ones, and within 25% four times in five, though small ones can be far off."}, "notes": ["The gradients are for atoms at rest. Vzz is the tensor's principal value of largest size. A coupling is the size of eQVzz/h, for the isotope's tabulated quadrupole moment Q (Stone, IAEA, INDC(NDS)-0833, 2021). A site's number counts its element's sites in the structure's order.", "The remaining notes are on the crystal's structure and ground state.", "The gap in r²SCAN is typically 20 to 30% too narrow, by our tests."], "caution": "Some of these results are doubtful; see the notes after them.", "values": {"sites": {"Zr": {"Vzz_1e21_V_per_m2": 7.58, "asymmetry": 0.69, "isotope": "91Zr", "quadrupole_coupling_size_MHz": 32.3, "highest_NQR_line_MHz": 8.98}, "As": {"Vzz_1e21_V_per_m2": 6.67, "asymmetry": 0.93, "Vzz_axis": "along b", "isotope": "75As", "quadrupole_coupling_size_MHz": 50.2, "highest_NQR_line_MHz": 28.5}, "O1": {"Vzz_1e21_V_per_m2": 14.5, "asymmetry": 0.13, "isotope": "17O", "quadrupole_coupling_size_MHz": 8.95, "highest_NQR_line_MHz": 2.67}, "O2": {"Vzz_1e21_V_per_m2": 13.8, "asymmetry": 0.2, "isotope": "17O", "quadrupole_coupling_size_MHz": 8.57, "highest_NQR_line_MHz": 2.55}, "O3": {"Vzz_1e21_V_per_m2": 11.6, "asymmetry": 0.47, "isotope": "17O", "quadrupole_coupling_size_MHz": 7.19, "highest_NQR_line_MHz": 2.07}, "F": {"Vzz_1e21_V_per_m2": 6.21, "asymmetry": 0.06}}}, "structure": {"cell": {"a": 8.833, "b": 6.705, "c": 6.443, "beta": 107.53}, "sites": [["Zr", "4i", 0.2155, 0, 0.1188], ["As", "4i", 0.3501, 0, 0.7072], ["O", "4i", 0.231, 0, 0.4547], ["O", "4i", 0.4574, 0, 0.2646], ["O", "8j", 0.1956, 0.3145, 0.1406], ["F", "4i", 0.0247, 0, 0.8334]], "relaxed_in": "r²SCAN", "starting_structure": "a calculated one from the Alexandria database"}, "ground_state": {"method": "r²SCAN", "program": "dft", "energy_above_hull_meV_per_atom": 0, "magnetic_order": "none"}, "notes_on_the_results": {"notes": ["By Löwdin's projections, As's p orbital along the axis of Vzz holds 0.65 electrons, and the two across it 0.64 each on average. These counts move charge from anions to cations, so they compare only between sites with like neighbours, and to about 0.03 electron. In our tests an imbalance of under 0.2 electron followed the gradient poorly.", "Where the asymmetry is near 1, Vzz's sign and axis say little."]}, "run_times": {"this_property": ["r²SCAN single point with electric field gradients (14 atoms, 243 k-points): 7 s on 16 vCPUs (AMD EPYC).", "r²SCAN single point (14 atoms, 243 k-points): 7 s on 16 vCPUs (AMD EPYC).", "Together these used 3.7 vCPU-minutes."]}}